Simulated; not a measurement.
{"formula": "YSi3N5", "space_group": "P2_12_12_1", "property": "electric field gradients and quadrupole couplings", "method": {"name": "r²SCAN", "program": "dft", "known_error": "In our tests on 74 crystals, 83 quadrupole couplings of various elements lay typically 10% from the measured ones, and within 25% four times in five, though small ones can be far off."}, "notes": ["The gradients are for atoms at rest. Vzz is the tensor's principal value of largest size. A coupling is the size of eQVzz/h, for the isotope's tabulated quadrupole moment Q (Stone, IAEA, INDC(NDS)-0833, 2021). A site's number counts its element's sites in the structure's order.", "The remaining notes are on the crystal's structure and ground state.", "The gap in r²SCAN is typically 20 to 30% too narrow, by our tests."], "caution": "Some of these results are doubtful; see the notes after them.", "values": {"sites": {"Y": {"Vzz_1e21_V_per_m2": -10.4, "asymmetry": 0.73}, "Si1": {"Vzz_1e21_V_per_m2": -3.1, "asymmetry": 0.54}, "Si2": {"Vzz_1e21_V_per_m2": 2.99, "asymmetry": 0.37}, "Si3": {"Vzz_1e21_V_per_m2": -3.51, "asymmetry": 0.7}, "N1": {"Vzz_1e21_V_per_m2": -2.26, "asymmetry": 0.95, "Vzz_axis": "at 59° to its shortest bond (to Si)", "isotope": "14N", "quadrupole_coupling_size_MHz": 1.12, "highest_NQR_line_MHz": 1.1}, "N2": {"Vzz_1e21_V_per_m2": -1.65, "asymmetry": 0.8, "Vzz_axis": "at 46° to its shortest bond (to Si)", "isotope": "14N", "quadrupole_coupling_size_MHz": 0.814, "highest_NQR_line_MHz": 0.773}, "N3": {"Vzz_1e21_V_per_m2": 1.79, "asymmetry": 0.36, "Vzz_axis": "towards a neighbouring Si", "isotope": "14N", "quadrupole_coupling_size_MHz": 0.884, "highest_NQR_line_MHz": 0.742}, "N4": {"Vzz_1e21_V_per_m2": -2.56, "asymmetry": 0.58, "Vzz_axis": "at 71° to its shortest bond (to Si)", "isotope": "14N", "quadrupole_coupling_size_MHz": 1.26, "highest_NQR_line_MHz": 1.13}, "N5": {"Vzz_1e21_V_per_m2": -3.01, "asymmetry": 0.22, "Vzz_axis": "at 77° to its shortest bond (to Si)", "isotope": "14N", "quadrupole_coupling_size_MHz": 1.49, "highest_NQR_line_MHz": 1.2}}}, "structure": {"cell": {"a": 4.715, "b": 7.74, "c": 11.158}, "sites": [["Y", "4a", 0.0034, 0.0536, 0.3201], ["Si", "4a", 0.004, 0.7914, 0.5824], ["Si", "4a", 0.0318, 0.6627, 0.8354], ["Si", "4a", 0.0411, 0.9634, 0.0399], ["N", "4a", 0.0781, 0.8431, 0.9162], ["N", "4a", 0.1812, 0.8819, 0.1693], ["N", "4a", 0.183, 0.7045, 0.6994], ["N", "4a", 0.2048, 0.4782, 0.9002], ["N", "4a", 0.2275, 0.1453, 0.9839]], "relaxed_in": "r²SCAN", "starting_structure": "a guess, made by putting other elements into another crystal's structure, and relaxing or resizing it with learned potentials"}, "ground_state": {"method": "r²SCAN", "program": "dft", "energy_above_hull_meV_per_atom": 31, "magnetic_order": "none"}, "notes_on_the_results": {"notes": ["By Löwdin's projections, N1's p orbital along the axis of Vzz holds 1.58 electrons, and the two across it 1.50 each on average; N4's p orbital along the axis of Vzz holds 1.62 electrons, and the two across it 1.47 each on average; N5's p orbital along the axis of Vzz holds 1.63 electrons, and the two across it 1.48 each on average. These counts move charge from anions to cations, so they compare only between sites with like neighbours, and to about 0.03 electron. In our tests an imbalance of under 0.2 electron followed the gradient poorly.", "Where the asymmetry is near 1, Vzz's sign and axis say little."]}, "run_times": {"this_property": ["r²SCAN single point with electric field gradients (36 atoms, 96 k-points): 11 s on 16 vCPUs (AMD EPYC).", "r²SCAN single point (36 atoms, 96 k-points): 18 s on 16 vCPUs (AMD EPYC).", "Together these used 7.7 vCPU-minutes."]}}